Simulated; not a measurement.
{"formula": "Sr2SnI6", "space_group": "C2/m", "property": "refractive index and optical absorption", "method": {"name": "r²SCAN+rVV10 by independent particles, moved to HSE06's gap, without excitons, local fields, phonons or spin–orbit coupling", "program": "dft", "known_error": "In our tests on 54 crystals with direct gaps over 1.2 eV, it missed the refractive index measured below the gap by 3% on average, while Abbe numbers were about a quarter too high, and absorption near the edge was often only half the measured."}, "notes": ["Local fields would lower the index and the absorption most for light polarised perpendicular to its layers. In our tests on four layered semiconductors, that index less the one within the layers was 0.2 to 0.6 too high, so a large birefringence may be half the real one, and a small one many times too small or of the wrong sign. If p, d or f levels of I form a band edge, spin–orbit coupling mixes them, which can brighten a weak or forbidden transition, though not one that parity forbids, and can shrink the spread between polarisations.", "The onsets share the error of HSE06's gap. In our tests on 31 oxides and halides of Zn, Cd, Ga, In, Ge, Sn or Sb, HSE06's gap was nearly always narrower than the measured one, by 0.55 eV on average.", "Coordinates of k are in the reciprocal axes of the conventional cell.", "The remaining notes are on the crystal's structure and ground state.", "The gap of a halide in r²SCAN+rVV10 is typically 25 to 35% too narrow, by our tests.", "With spin–orbit coupling a gap in r²SCAN+rVV10 is usually too narrow, so it needn't be nearer the real one than the gap without."], "caution": "Some of these results are doubtful; see the notes after them.", "values": {"refractive_index_at_long_wavelengths": 2.11, "electronic_permittivity": 4.46, "refractive_index_at_589_nm": 2.23, "refractive_index_at_589_nm_by_polarisation": {"at 34° from c": 2.2, "at 42° from a": 2.23, "along b": 2.26}, "birefringence_at_long_wavelengths": 0.051, "birefringence_at_589_nm": 0.065, "abbe_number": 12, "onset_of_direct_absorption_at_1_per_μm_eV": 3.22, "onset_above_band_gap_eV": 0.21, "onset_of_direct_absorption_at_10_per_μm_eV": 3.86, "direct_absorption_at_589_nm_per_μm": 0, "efficiency_of_an_ideal_solar_cell_0.5_μm_thick_by_direct_absorption_percent": 2.5}, "structure": {"cell": {"a": 19.374, "b": 4.664, "c": 8.842, "beta": 98.1}, "sites": [["Sr", "4i", 0.334, 0, 0.6726], ["Sn", "2a", 0, 0, 0], ["I", "4i", 0.166, 0, 0.0682], ["I", "4i", 0.1635, 0, 0.5857], ["I", "4i", 0.4958, 0, 0.2477]], "relaxed_in": "r²SCAN+rVV10", "starting_structure": "a guess, made by putting other elements into another crystal's structure, and relaxing or resizing it with learned potentials"}, "ground_state": {"method": "r²SCAN+rVV10", "program": "dft", "energy_above_hull_meV_per_atom": 12, "magnetic_order": "none"}, "notes_on_the_results": {"notes": ["Every transition is moved up by 0.41 eV, which makes the least direct gap 3.18 eV, as in HSE06. The band gap in HSE06 is 3.01 eV, and without phonons nothing is absorbed between the two.", "The transition across r²SCAN+rVV10's least direct gap, at the zone-boundary point k = (1, 0, −0.5), is weak: its Kane energy 2|p|²/m is 0.71 eV, as a mean over polarisations. The first transition at that point whose mean Kane energy is 1 eV or more lies 0.86 eV higher.", "Some polarisation reaches 1 per μm at 3.18 eV, and at 3.81 eV all of them do, a spread of 0.63 eV. The first polarisation lies perpendicular to the ab plane and the last perpendicular to the bc plane, 83° apart.", "Up to 10 eV, the mean ε₂, smoothed by 0.1 eV, has peaks of 6.5 at 4.1 eV, 6.4 at 5.1 eV and 5.7 at 7.8 eV.", "Sunlight (AM1.5G) offers 1.8 mA/cm² above the band gap of 3.01 eV, of which a film 500 nm thick on a mirror, with no reflection at its front, absorbs 1.0 by direct transitions. With only the radiative loss of a perfect absorber with that gap, a film's efficiency would be 2.5%.", "Spin–orbit coupling, which is left out, narrows the least direct gap by 0.16 eV, and may move the onsets by as much."]}, "run_times": {"this_property": ["HSE06 single point with band energies (9 atoms, 25 k-points, bands at 6 k-points): 20 s on 16 vCPUs (Intel Xeon).", "r²SCAN+rVV10 single point with independent-particle optics (9 atoms, 48 k-points, 144 bands, k·p interpolation between the k-points): 2.7 min on 4 vCPUs (Intel Xeon).", "r²SCAN+rVV10 single point with independent-particle optics (9 atoms, 48 k-points, 1 k-point for the optics, 36 empty bands): 62 s on 4 vCPUs (Intel Xeon).", "Together these used 20 vCPU-minutes."]}}